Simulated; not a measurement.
{"material": "amorphous SiO₂/largely crystalline HfO₂ with an oxide layer of 50% Nd and 50% Sc", "family": "dipole layers between amorphous silica and largely crystalline hafnia", "design": {"dopant": "Sc", "codopant": "Nd", "share": 50}, "added_cations_1e14_per_cm2": {"Nd": 3.63, "Sc": 3.63}, "method": "Learned potentials made this structure. NEP89 quenched the two films, and PET-MAD relaxed them, and then, with every mass set to 25 u, melted the middle of the stack at 5000 K, held it at 3200 K for 4.5 ps, cooled it to 1400 K in 9 ps and then to 100 K, and relaxed it. r²SCAN in our DFT code at 500 eV (PAW, Γ point, dipole correction) then relaxed it for up to 12 steps, towards 0.12 eV/Å. Atoms tagged 0 stayed where the potentials put them, and those tagged 2 moved as one body. The undoped stacks' and crystalline oxides' values were calculated beforehand in our DFT code, with the same PAW files. A threshold shift is the vacuum step of a blank, which is the same stack with a layer of HfO₂, less this stack's. The learned potential is poor for open 4f shells, so it melted La in place of Nd, and only the DFT relaxation tells the two apart. There Nd is trivalent, with its 4f electrons held in the core, so their levels are left out of the gap.", "check_against_measurements": "This method missed its check: for six elements, differences between mean shifts were 0.32 V off, where 0.25 was allowed and predicting no change gives 0.44. That supports a large change's direction, and not its size. The other quantities are unchecked. No measured shift was compared for Nd. Measured with Sc alone, in other stacks: −0.05 V for a whole film of its oxide, with fixed charge taken out (Adachi et al., ECS Transactions 11(4), 157, 2007).", "limits": "There is no silicon channel, gate metal or fixed charge, and the layer was put at the interface by hand. The potentials have no explicit long-range electrostatics. PET-MAD's energies favour large dipoles more than r²SCAN's do, so it probably exaggerates differences between layers. The slab's free faces can set its gap. The melt's height is fixed by an assumed volume for each oxide, which the added thickness mostly repeats.", "note": "This is one small glass. Its step scatters from glass to glass by 0.6 to 1.2 V, depending on the layer, so only the mean of many is a prediction. A state's shares are as our DFT code divides it among the atoms, and another division would give other shares.", "caution": "Some of these results are doubtful; see the notes after them.", "zero_of_the_shifts": "The blank only adds HfO₂ to HfO₂, which should shift nothing, yet its vacuum step lies 0.26 ± 0.05 V from that of the stack with no layer, for an unknown cause. So the zero of these shifts is unsure by about that much, and those from the blank were mostly more negative than the measured ones.", "threshold_shift_of_all_cells_V": {"mean": -0.433, "standard_error": 0.063, "cells": 128, "mean_from_the_stack_with_no_layer": -0.168}, "r2SCAN": {"vacuum_step_hafnia_less_silica_eV": -0.902, "slab_gap_eV": 4.068, "highest_filled_state_shares": {"O": 0.94, "Si": 0.0, "Hf": 0.06, "Nd": 0.0, "Sc": 0.0}, "lowest_empty_state_shares": {"O": 0.46, "Si": 0.02, "Hf": 0.24, "Nd": 0.12, "Sc": 0.16}, "threshold_shift_V": -0.92, "largest_force_left_eV_per_angstrom": 0.056, "dopants": {"Nd": {"effective_coordination_number": 5.3, "oxygen_bond_angstrom": 2.404, "share_of_its_oxygens_on_Si": 0.41, "share_of_its_oxygens_on_Hf": 0.77}, "Sc": {"effective_coordination_number": 5.14, "oxygen_bond_angstrom": 2.091, "share_of_its_oxygens_on_Si": 0.56, "share_of_its_oxygens_on_Hf": 0.5}}, "Si_O_Si_bridges": 42, "oxygens_on_one_Si": 13, "O_O_bonds": 0}, "structure_from_the_learned_potentials": {"cell_angstrom": [10.5, 10.5, 29.0], "elements": "O O Si O O O O O O Si Si Si Si O O Si O Si O O O Si Si O O Si O O Si O O O O Si O Si Si O O Si O O O O O O O O Si O O O Si O O O O Si Si Si Si O Si Si O O O O O Si O O Hf O O Hf O Hf Hf O O O Hf Hf O O Hf O Hf O Hf O O O Hf O Hf O O O O O Hf O O O O O O O O O O O O O O O O Hf O O Hf Hf O O O Hf O O Hf Hf O O O Hf O O Hf Hf O Hf Hf Hf O Nd O Nd O O Nd O O Sc Sc O Nd O O Sc Sc O O O", "tags": "11001001010010001110111011101010100111100110100101100101011000010011101021212121212121112222221211111221222211121111211111121122221122221221212211111111111111111111", "positions_angstrom": [[2.404, 5.268, 12.25], [4.513, 8.678, 9.837], [0.344, 5.976, 6.159], [9.718, 9.804, 5.348], [4.287, 1.652, 13.39], [4.152, 6.838, 7.846], [7.251, 0.693, 5.232], [8.969, 4.092, 11.199], [0.529, 8.757, 7.466], [9.622, 9.33, 11.372], [0.458, 9.596, 8.838], [3.5, 6.407, 6.419], [3.943, 5.124, 11.827], [6.832, 5.11, 6.709], [0.654, 3.058, 7.891], [5.507, 4.121, 6.577], [6.893, 10.24, 9.717], [7.278, 7.49, 12.516], [8.078, 5.658, 9.104], [6.113, 8.684, 7.852], [2.515, 1.986, 9.687], [5.204, 3.387, 9.692], [7.787, 4.988, 10.533], [4.323, 5.068, 5.962], [0.503, 8.677, 12.056], [1.93, 9.18, 11.398], [6.462, 4.135, 10.315], [5.189, 3.599, 8.085], [1.043, 2.061, 9.107], [5.562, 2.706, 5.705], [5.83, 8.128, 12.128], [8.28, 10.356, 7.435], [9.8, 0.416, 11.638], [6.818, 10.139, 8.118], [4.544, 0.043, 5.315], [4.981, 4.23, 16.602], [5.892, 1.489, 13.415], [6.623, 0.466, 20.107], [9.681, 9.129, 9.752], [5.759, 1.071, 5.869], [3.595, 9.379, 7.466], [4.417, 6.321, 10.839], [5.312, 1.817, 10.183], [9.48, 6.137, 7.089], [6.318, 0.926, 14.891], [8.721, 3.647, 7.439], [3.735, 7.748, 5.457], [1.74, 9.169, 9.793], [0.486, 8.895, 5.832], [0.116, 2.492, 10.376], [7.525, 6.131, 11.625], [1.92, 6.02, 6.637], [4.563, 8.34, 8.27], [7.93, 1.888, 10.588], [1.916, 9.595, 5.387], [3.988, 3.842, 10.723], [0.292, 7.362, 5.263], [4.53, 7.868, 11.226], [6.625, 0.971, 10.698], [8.717, 0.44, 5.964], [3.476, 9.358, 5.838], [0.119, 4.393, 5.68], [10.071, 3.192, 6.674], [9.294, 2.355, 11.288], [9.642, 1.796, 5.962], [0.574, 0.648, 8.462], [3.164, 8.329, 11.975], [2.127, 0.2, 11.949], [6.319, 0.467, 12.19], [8.234, 5.179, 7.576], [8.386, 8.585, 12.059], [5.866, 0.78, 7.465], [6.624, 5.968, 22.242], [9.654, 2.445, 12.916], [4.875, 7.082, 21.951], [4.742, 4.254, 19.755], [6.623, 4.595, 23.714], [6.685, 1.627, 18.419], [1.376, 3.304, 23.342], [1.773, 0.381, 14.946], [3.126, 4.595, 23.712], [10.052, 5.713, 20.148], [8.375, 8.555, 23.337], [10.074, 1.797, 18.423], [1.378, 9.81, 21.755], [1.307, 8.266, 17.972], [10.214, 7.062, 18.601], [3.137, 0.398, 20.113], [3.124, 5.968, 22.239], [3.124, 9.845, 23.714], [10.125, 0.722, 22.238], [10.125, 4.598, 23.714], [3.125, 2.154, 23.768], [6.625, 7.404, 23.766], [1.469, 9.767, 19.636], [1.376, 4.559, 21.758], [1.372, 4.217, 19.681], [3.09, 3.224, 19.496], [8.366, 3.961, 14.896], [1.717, 2.628, 12.889], [3.08, 8.47, 19.8], [8.373, 4.56, 21.759], [8.375, 3.304, 23.341], [8.825, 8.291, 17.771], [10.125, 2.156, 23.766], [3.124, 7.404, 23.764], [4.875, 1.833, 21.951], [10.125, 7.407, 23.765], [10.134, 0.503, 20.102], [3.195, 5.768, 20.071], [7.356, 6.889, 13.992], [8.373, 9.809, 21.754], [9.58, 0.182, 14.321], [5.099, 0.381, 17.922], [6.693, 8.512, 19.524], [4.711, 8.142, 17.91], [8.374, 7.084, 21.95], [5.971, 5.16, 15.789], [5.601, 2.814, 17.076], [0.698, 0.916, 13.295], [1.344, 5.707, 18.258], [0.462, 4.828, 15.245], [8.323, 4.409, 19.647], [6.624, 0.719, 22.241], [0.837, 3.386, 17.689], [6.68, 5.667, 19.932], [10.124, 9.848, 23.707], [1.376, 8.554, 23.338], [4.874, 9.806, 21.757], [1.376, 1.836, 21.951], [8.405, 9.545, 19.628], [4.832, 9.607, 19.527], [4.876, 4.557, 21.756], [6.626, 2.154, 23.767], [6.626, 9.845, 23.713], [4.875, 8.552, 23.34], [10.136, 3.169, 19.944], [8.375, 1.835, 21.95], [3.124, 0.719, 22.242], [1.956, 4.759, 16.459], [1.374, 7.084, 21.949], [3.067, 7.064, 18.322], [10.124, 5.97, 22.242], [4.876, 3.303, 23.34], [10.15, 8.464, 20.004], [6.706, 7.015, 17.705], [4.623, 5.177, 17.921], [3.975, 1.169, 15.861], [9.641, 1.937, 16.242], [8.814, 5.555, 17.903], [0.444, 4.59, 12.916], [3.58, 3.646, 15.927], [6.434, 3.124, 19.753], [6.732, 4.886, 13.95], [8.379, 1.894, 14.58], [2.816, 6.475, 16.36], [0.024, 9.904, 16.2], [8.396, 0.454, 18.132], [6.825, 2.799, 13.263], [3.126, 1.997, 11.603], [9.404, 4.004, 16.49], [1.069, 0.462, 17.969], [4.976, 4.927, 13.014], [8.324, 3.032, 18.107]]}, "structure_after_r2SCAN": {"cell_angstrom": [10.5, 10.5, 29.0], "elements": "O O Si O O O O O O Si Si Si Si O O Si O Si O O O Si Si O O Si O O Si O O O O Si O Si Si O O Si O O O O O O O O Si O O O Si O O O O Si Si Si Si O Si Si O O O O O Si O O Hf O O Hf O Hf Hf O O O Hf Hf O O Hf O Hf O Hf O O O Hf O Hf O O O O O Hf O O O O O O O O O O O O O O O O Hf O O Hf Hf O O O Hf O O Hf Hf O O O Hf O O Hf Hf O Hf Hf Hf O Nd O Nd O O Nd O O Sc Sc O Nd O O Sc Sc O O O", "tags": "11001001010010001110111011101010100111100110100101100101011000010011101021212121212121112222221211111221222211121111211111121122221122221221212211111111111111111111", "positions_angstrom": [[2.197, 5.387, 12.083], [4.472, 8.746, 9.817], [0.344, 5.976, 6.159], [9.718, 9.804, 5.348], [4.163, 1.796, 13.349], [4.152, 6.838, 7.846], [7.251, 0.693, 5.232], [8.902, 4.199, 11.181], [0.529, 8.757, 7.466], [9.535, 9.458, 11.339], [0.458, 9.596, 8.838], [3.5, 6.407, 6.419], [3.757, 5.237, 11.766], [6.832, 5.11, 6.709], [0.654, 3.058, 7.891], [5.507, 4.121, 6.577], [6.853, 10.306, 9.72], [7.193, 7.624, 12.46], [8.041, 5.694, 9.079], [6.113, 8.684, 7.852], [2.459, 2.026, 9.695], [5.133, 3.458, 9.7], [7.703, 5.08, 10.524], [4.323, 5.068, 5.962], [0.403, 8.852, 12.081], [1.851, 9.298, 11.433], [6.364, 4.245, 10.331], [5.189, 3.599, 8.085], [0.993, 2.07, 9.114], [5.562, 2.706, 5.705], [5.736, 8.247, 12.112], [8.28, 10.356, 7.435], [9.664, 0.552, 11.591], [6.818, 10.139, 8.118], [4.544, 0.043, 5.315], [4.712, 4.62, 16.492], [5.77, 1.656, 13.372], [6.333, 0.931, 19.99], [9.651, 9.183, 9.735], [5.759, 1.071, 5.869], [3.595, 9.379, 7.466], [4.296, 6.434, 10.816], [5.229, 1.891, 10.182], [9.48, 6.137, 7.089], [6.176, 1.18, 14.88], [8.721, 3.647, 7.439], [3.735, 7.748, 5.457], [1.708, 9.196, 9.826], [0.486, 8.895, 5.832], [0.024, 2.556, 10.331], [7.427, 6.274, 11.55], [1.92, 6.02, 6.637], [4.563, 8.34, 8.27], [7.825, 2.005, 10.541], [1.916, 9.595, 5.387], [3.886, 3.941, 10.678], [0.292, 7.362, 5.263], [4.435, 7.971, 11.222], [6.545, 1.05, 10.683], [8.717, 0.44, 5.964], [3.476, 9.358, 5.838], [0.119, 4.393, 5.68], [10.071, 3.192, 6.674], [9.204, 2.41, 11.247], [9.642, 1.796, 5.962], [0.574, 0.648, 8.462], [3.098, 8.466, 12.001], [2.014, 0.326, 11.964], [6.244, 0.595, 12.197], [8.234, 5.179, 7.576], [8.296, 8.717, 12.01], [5.866, 0.78, 7.465], [6.329, 6.448, 22.131], [9.534, 2.576, 12.874], [4.58, 7.562, 21.84], [4.416, 4.684, 19.661], [6.328, 5.076, 23.604], [6.411, 2.05, 18.292], [1.082, 3.785, 23.232], [1.592, 0.638, 14.983], [2.831, 5.076, 23.602], [9.763, 6.172, 20.036], [8.08, 9.035, 23.227], [9.801, 2.232, 18.35], [1.083, 10.29, 21.645], [0.995, 8.718, 17.834], [9.92, 7.504, 18.49], [2.852, 0.85, 20.009], [2.829, 6.448, 22.129], [2.83, 10.326, 23.603], [9.83, 1.202, 22.127], [9.83, 5.078, 23.604], [2.83, 2.635, 23.658], [6.33, 7.885, 23.656], [1.196, 10.22, 19.548], [1.082, 5.04, 21.648], [1.058, 4.69, 19.575], [2.765, 3.673, 19.418], [8.159, 4.194, 14.77], [1.576, 2.758, 12.881], [2.781, 8.918, 19.667], [8.078, 5.04, 21.649], [8.08, 3.784, 23.231], [8.495, 8.703, 17.693], [9.83, 2.637, 23.656], [2.829, 7.884, 23.654], [4.58, 2.313, 21.841], [9.83, 7.888, 23.655], [9.825, 0.955, 20.012], [2.91, 6.229, 19.948], [7.281, 7.026, 13.926], [8.078, 10.29, 21.643], [9.394, 0.399, 14.287], [4.825, 0.784, 17.8], [6.398, 8.963, 19.466], [4.449, 8.538, 17.828], [8.079, 7.564, 21.84], [5.759, 5.526, 15.718], [5.322, 3.181, 16.921], [0.565, 1.05, 13.302], [1.056, 6.155, 18.132], [0.221, 5.16, 15.092], [8.033, 4.838, 19.53], [6.33, 1.199, 22.131], [0.524, 3.843, 17.594], [6.406, 6.134, 19.801], [9.829, 10.328, 23.597], [1.081, 9.035, 23.228], [4.58, 10.286, 21.646], [1.082, 2.316, 21.84], [8.117, 9.987, 19.537], [4.547, 10.038, 19.415], [4.581, 5.038, 21.646], [6.331, 2.635, 23.657], [6.331, 10.326, 23.602], [4.58, 9.032, 23.23], [9.832, 3.629, 19.858], [8.08, 2.316, 21.84], [2.83, 1.199, 22.132], [1.684, 5.172, 16.347], [1.08, 7.565, 21.839], [2.776, 7.513, 18.178], [9.829, 6.45, 22.132], [4.581, 3.784, 23.229], [9.866, 8.906, 19.894], [6.432, 7.395, 17.738], [4.349, 5.566, 17.807], [3.783, 1.549, 15.756], [9.426, 2.268, 16.176], [8.531, 5.965, 17.789], [0.27, 4.673, 12.836], [3.303, 4.04, 15.825], [6.128, 3.584, 19.595], [6.526, 5.096, 13.899], [8.212, 2.125, 14.525], [2.538, 6.886, 16.233], [-0.247, 10.303, 16.249], [8.129, 0.873, 18.027], [6.657, 2.982, 13.165], [2.996, 2.139, 11.606], [9.139, 4.382, 16.382], [0.809, 0.929, 17.926], [4.738, 5.052, 12.999], [8.048, 3.449, 17.994]]}, "notes_on_the_results": {"known_limit": "Where our DFT code holds a lanthanide's 4f shell in the core, it uses pslibrary's PAW files with an added f projector. That projector was set by agreement with VASP, so a repeat in VASP isn't wholly independent. "}, "run_times": ["melt and quench of 2 cells with the learned potential PET-MAD, 64 runs (164 atoms): 2,202 to 6,378 s each on 4 vCPUs (AMD EPYC, Intel Xeon).", "r²SCAN relaxation in our DFT code, 128 runs (164 atoms): 132 to 704 s each on 16 vCPUs (AMD EPYC, Intel Xeon).", "HSE06 single point in our DFT code, 4 runs (164 atoms): 435 to 778 s each on 16 vCPUs (AMD EPYC)."]}